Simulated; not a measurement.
{"formula": "InV3O9", "space_group": "C2/c", "property": "Seebeck coefficient against doping and temperature", "of": {"carriers": "electrons"}, "method": {"name": "Boltzmann equation at a constant relaxation time, on HSE06's bands with spin–orbit coupling, as our own script fitted them to its levels and r²SCAN's", "program": "The DFT code and BoltzTraP2 26.3.1", "known_error": "In our only tests with gaps over 1 eV in r²SCAN, on three oxides and TiCoSb, whose gaps reach 2.2 eV, it fell short of all 14 measured coefficients, typically by a third."}, "notes": ["BoltzTraP2 interpolated the bands from 88 k-points that symmetry leaves distinct, and misses further points near the edges by about 3 meV.", "Each mass is that of one parabolic band with as many electrons and the same conductivity or Seebeck coefficient.", "The values without an axis are for grains of all orientations side by side. In so low a symmetry the axes are the conductivity's principal ones, which are found anew at each doping and temperature.", "While one sign of carrier conducts, the coefficient depends on how the relaxation time changes with energy, and not on its length. The second set of values has scattering in proportion to the density of states, which in doped crystals missed measurements by more, nearly always falling short, and sometimes had the wrong sign.", "The highest power factor is sought among the dopings of 10¹⁷ to 10²¹ per cm³ that give the coefficient the carriers' own sign, and leave the Fermi level within 0.5 eV of the gap.", "Doping only moves the Fermi level in the static crystal's bands, which is crude at 10²¹ per cm³. Phonon drag and polarons are left out, and whether the crystal can be so doped or so heated isn't calculated.", "The remaining notes are on the crystal's structure and ground state.", "In our tests on thirteen oxides of pentavalent V, the gap in r²SCAN was from 13% narrower than the measured one to 30% wider, and more often wider."], "values": {"net_doping_per_cm3": [1e+18, 1e+19, 1e+20, 1e+21], "seebeck_coefficient_microvolt_per_K": {"300 K": [-665, -467, -271, -87], "600 K": [-726, -528, -330, -132], "900 K": [-758, -560, -361, -163]}, "seebeck_coefficient_with_scattering_by_density_of_states_microvolt_per_K": {"300 K": [-611, -414, -220, -55], "600 K": [-695, -497, -300, -113], "900 K": [-740, -542, -344, -153]}, "seebeck_coefficient_by_axis_microvolt_per_K": {"best conducting": {"300 K": [-674, -476, -280, -94], "600 K": [-730, -532, -333, -133], "900 K": [-758, -560, -361, -161]}, "second": {"300 K": [-641, -442, -246, -92], "600 K": [-730, -532, -333, -133], "900 K": [-759, -560, -362, -162]}, "third": {"300 K": [-677, -479, -283, -67], "600 K": [-714, -516, -318, -129], "900 K": [-756, -558, -360, -167]}}, "conductivity_over_relaxation_time_1e18_per_ohm_m_s": {"300 K": [0.0082, 0.082, 0.8, 6.2], "600 K": [0.0055, 0.054, 0.53, 4.4], "900 K": [0.004, 0.04, 0.39, 3.4]}, "conductivity_over_relaxation_time_by_axis_1e18_per_ohm_m_s": {"best conducting": {"300 K": [0.011, 0.11, 1.1, 9.2], "600 K": [0.0079, 0.079, 0.77, 6.5], "900 K": [0.0058, 0.058, 0.57, 5.0]}, "second": {"300 K": [0.0072, 0.071, 0.68, 5.1], "600 K": [0.0044, 0.044, 0.43, 3.6], "900 K": [0.0033, 0.033, 0.32, 2.8]}, "third": {"300 K": [0.0062, 0.062, 0.61, 4.2], "600 K": [0.0041, 0.041, 0.39, 3.0], "900 K": [0.0029, 0.029, 0.28, 2.4]}}, "fermi_level_above_the_conduction_band_bottom_eV": {"300 K": [-0.14, -0.08, -0.02, 0.07], "600 K": [-0.34, -0.22, -0.1, 0.04], "900 K": [-0.56, -0.38, -0.2, 0.0]}, "conductivity_mass_in_electron_masses": {"300 K": [3.4, 3.4, 3.5, 4.5], "600 K": [5.2, 5.2, 5.3, 6.4], "900 K": [7.0, 7.0, 7.1, 8.3]}, "seebeck_mass_in_electron_masses": {"300 K": [3.8, 3.8, 3.7, 3.1], "600 K": [3.0, 3.0, 3.0, 2.6], "900 K": [2.6, 2.6, 2.6, 2.3]}, "highest_power_factor_over_relaxation_time_1e10_W_per_m_K2_s": {"300 K": 7.4, "600 K": 9.0, "900 K": 9.3}, "doping_at_that_power_factor_per_cm3": {"300 K": 3e+20, "600 K": 5e+20, "900 K": 7e+20}, "seebeck_coefficient_at_that_power_factor_microvolt_per_K": {"300 K": -174, "600 K": -191, "900 K": -196}, "gap_of_these_bands_eV": 4.2}, "structure": {"cell": {"a": 14.443, "b": 7.193, "c": 10.341, "beta": 125.92}, "sites": [["In", "4c", 0.25, 0.25, 0], ["V", "4e", 0, 0.4651, 0.25], ["V", "8f", 0.1159, 0.1016, 0.1773], ["O", "4a", 0, 0, 0], ["O", "8f", 0.0692, 0.3217, 0.193], ["O", "8f", 0.0967, 0.4039, 0.9025], ["O", "8f", 0.1534, 0.0296, 0.8324], ["O", "8f", 0.2252, 0.1266, 0.1666]], "relaxed_in": "r²SCAN", "starting_structure": "a calculated one from the Alexandria database"}, "ground_state": {"method": "r²SCAN", "program": "dft", "energy_above_hull_meV_per_atom": 2, "magnetic_order": "none"}, "notes_on_the_results": {"notes": ["The bands are r²SCAN's, corrected by a fit to HSE06's own levels at 36 k-points. Near the edges the fit misses a point that is left out of it by about 7 meV, on average.", "The bands have a gap of 4.20 eV, against a gap of 3.08 eV in r²SCAN with spin–orbit coupling.", "Within 0.3 eV of their bottom, the conduction bands have minima at a point near k = (0.98, 0.22, 0) (2 valleys) and at the zone-boundary point k = (1, 0, −0.5) (one valley, 0.16 eV higher). Here k is in the reciprocal axes of the conventional cell. Near the valence band's top the fit misses one of HSE06's own levels by 29 meV. Valleys with a barrier of under 15 meV between them count as one."]}, "run_times": {"this_property": ["r²SCAN+SOC single point with band energies, 4 runs (26 atoms, 24 k-points): from 16 s (bands at 6 k-points) to 59 s (bands at 65 k-points) on 16 vCPUs (AMD EPYC), summing to 2.6 min.", "Gaussian-process model of a hybrid's correction to the bands, 3 runs: 1 to 2 s each on 4 vCPUs (AMD EPYC), summing to 5 s.", "HSE06+SOC single point with band energies, 5 runs (26 atoms, 12 k-points, bands at 6 k-points, light settings): 81 s to 1.9 min each on 32 vCPUs (AMD EPYC), summing to 7.9 min.", "BoltzTraP2, band interpolation and Boltzmann transport (26 atoms, 24 bands, 88 irreducible k-points): 6 s on 4 vCPUs (AMD EPYC).", "BoltzTraP2, band interpolation and search for valleys (26 atoms, 24 bands, 88 irreducible k-points): 2 s on 4 vCPUs (AMD EPYC).", "Together these used 4.9 vCPU-hours."]}}